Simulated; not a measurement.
{"formula": "Tl2SrCaF6", "space_group": "P2_1/c", "property": "relaxed structure and formation energy", "method": {"name": "r²SCAN", "program": "our DFT code", "known_error": "On oxides and halides in our tests, it missed measured formation enthalpies by 0.07 eV per atom and volumes by 1% on average. Its competing phases and elements may have used any of our builds. Put on one zero, their energies agreed within 0.13 meV per atom in nine of ten, but about one magnetic run in fifty ended in another state."}, "notes": ["A learned potential took the relaxation's first steps, and DFT finished it. No distortion of lower symmetry was looked for, except any that an order of spins or orbitals brings, so the crystal may be unstable against one.", "The values with spin–orbit coupling rest on a further run, with no atom moved. All the others leave it out. In our tests on six compounds, our DFT code and VASP differed by 0.01 eV per atom on average in the coupling's effect on the formation energy.", "The hull is built from a list of measured and predicted phases of these elements, in the same method. Most of those were relaxed by a learned potential and then loosely by DFT, which in a few left the potential's cell as it was.", "Without spin–orbit coupling, which lowers free atoms of Tl, Pb, Bi and Po, the cohesive energy is too high.", "A label such as F1 counts that element's sites, in the structure's order.", "The formation energy is relative to hcp Tl, fcc Sr (ferromagnetic in r²SCAN, unlike the real metal; the moments lower that metal by about 8 meV per Sr atom), fcc Ca and F₂ molecules.", "Our list of phases has no other structure of this formula, so none was compared.", "Without spin–orbit coupling, the gap in r²SCAN of a halide of Tl or Pb is typically about 10% too narrow.", "With spin–orbit coupling a gap in r²SCAN is usually too narrow, so it needn't be nearer the real one than the gap without."], "values": {"formation_energy_eV_per_atom": -3.233, "energy_above_hull_meV_per_atom": 65, "cohesive_energy_eV_per_atom": 4.56, "band_gap_eV": 4.41, "gap_is_direct": true, "least_direct_gap_eV": 4.41, "density_g_per_cm3": 5.8, "volume_Å3_per_atom": 18.61, "magnetic_order": "none", "formation_energy_with_spin_orbit_eV_per_atom": -3.194, "band_gap_with_spin_orbit_eV": 4.2, "least_direct_gap_with_spin_orbit_eV": 4.2, "dimensions_of_bonding": 3, "is_polar": false, "nearest_neighbours_Å": {"Ca–F": 2.25, "Sr–F": 2.4, "Tl–F": 2.76}, "neighbours": {"Tl": "6 F at 2.76 to 3.02 Å [2 more F at 3.42 to 3.51 Å]", "Sr": "6 F (4 at 2.40 and 2 at 2.41 Å) [SrF₆ octahedron, angles 85 to 95°]", "Ca": "6 F (4 at 2.25 and 2 at 2.26 Å) [CaF₆ octahedron, angles 87 to 93°]", "F1": "1 Ca at 2.25 Å, 1 Sr at 2.40 Å and 2 Tl at 2.82 and 3.02 Å", "F2": "1 Ca at 2.25 Å, 1 Sr at 2.40 Å and 2 Tl at 2.79 and 2.83 Å", "F3": "1 Ca at 2.26 Å, 1 Sr at 2.41 Å and 2 Tl at 2.76 and 2.86 Å"}, "shortest_distances_of_other_pairs_Å": {"Tl–Ca": 3.79, "Tl–Sr": 3.83}, "lowest_mixture_of_other_formulas": [{"formula": "TlF", "space_group": "Pbcm", "share_of_atoms": 0.4, "formation_energy_eV_per_atom": -1.882, "structure_is_from": "the Materials Project"}, {"formula": "CaF2", "space_group": "Fm-3m", "share_of_atoms": 0.3, "formation_energy_eV_per_atom": -4.245, "structure_is_from": "the Materials Project"}, {"formula": "SrF2", "space_group": "Fm-3m", "share_of_atoms": 0.3, "formation_energy_eV_per_atom": -4.24, "structure_is_from": "the Materials Project"}], "energy_above_that_mixture_meV_per_atom": 65}, "structure": {"cell": {"a": 6.471, "b": 6.387, "c": 10.991, "beta": 124.98}, "sites": [["Tl", "4e", 0.2716, 0.0194, 0.7532], ["Sr", "2a", 0, 0, 0], ["Ca", "2d", 0.5, 0, 0.5], ["F", "4e", 0.1743, 0.0198, 0.2598], ["F", "4e", 0.3002, 0.7301, 0.0544], ["F", "4e", 0.3304, 0.2399, 0.055]], "relaxed_in": "r²SCAN", "before_relaxation": {"source": "a calculated one from the Alexandria database", "space_group": "P2_1/c", "cell": {"a": 6.468, "b": 6.537, "c": 11.203, "beta": 125.04}, "sites": [["Tl", "4e", 0.2598, 0.0284, 0.7502], ["Sr", "2a", 0, 0, 0], ["Ca", "2d", 0.5, 0, 0.5], ["F", "4e", 0.1752, 0.0233, 0.2585], ["F", "4e", 0.2648, 0.7057, 0.0441], ["F", "4e", 0.342, 0.2209, 0.0457]]}}, "notes_on_the_results": {"notes": ["Through its 6 F, Tl shares edges with 2 Tl, 2 Sr and 2 Ca, and corners with 2 Tl (Tl–F–Tl 108°), 2 Sr and 2 Ca. Through its 6 F, Sr shares edges with 4 Tl, and corners with 4 Tl and 6 Ca. Through its 6 F, Ca shares edges with 4 Tl, and corners with 4 Tl and 6 Sr.", "No moments survive from a start with parallel spins.", "The band gap is direct, at Γ."]}, "run_times": {"relaxation_and_ground_state": ["The learned potential PET-MAD, first guess at the structure, which DFT may not use (20 atoms): 10 s on 4 vCPUs (Intel Xeon).", "Our DFT code, r²SCAN single point, 2 runs (20 atoms): 14 s (18 k-points) and 33 s (24 k-points, spin-polarised) on 4 vCPUs (Intel Xeon).", "Our DFT code, r²SCAN relaxation, 3 runs (20 atoms): from 12 s (96 k-points, 2 steps) to 15 s (24 k-points, 8 steps) on 16 vCPUs (Intel Xeon), summing to 40 s.", "Our DFT code, r²SCAN single point with band energies (20 atoms, 24 k-points, bands at 84 k-points): 25 s on 16 vCPUs (Intel Xeon).", "Our DFT code, r²SCAN single point with band energies (20 atoms, 24 k-points, bands at 5 k-points): 18 s on 4 vCPUs (Intel Xeon).", "Our DFT code, r²SCAN+SOC single point with band energies, 2 runs (20 atoms, 18 k-points): 19 s (bands at 12 k-points) and 24 s (with a search for the band edges over many further k-points) on 16 vCPUs (Intel Xeon).", "Together these used 34 vCPU-minutes."]}}